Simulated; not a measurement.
{"formula": "Y3Pd4Sn4", "space_group": "Immm", "property": "optical response and colour of a metal", "method": {"name": "r²SCAN", "program": "dft", "known_error": "In our tests on 21 metals, its reflectance near 633 nm missed the measured one by 4 percentage points in the median, but by 19 to 28 in copper, TiN and AuAl₂, and in an earlier test by 38 in VN."}, "notes": ["The spectrum is that of independent particles, without local fields or spin–orbit coupling. The free electrons' damping isn't calculated, but taken as 0.1 eV. The transitions between bands are smeared by 0.1 eV, and their lifetimes, which would smooth peaks and dips, are left out.", "A reflectance is a flat surface's at normal incidence, and the colour is that of its mirror reflection in daylight. They and ε are means over polarisations. The film is free-standing and has that mean ε, and the sunlight is AM1.5G. The sphere is far smaller than the wavelength, and a value for a range is a mean over photon energy.", "The lowest plasmon is taken as the first energy at which ε₁ rises through zero with an ε₂ under 2, or under 5 if that zero is sharp. The strongest peak of energy loss can lie far higher. Over 8 eV ε₁ often grazes zero, so the plasmon can be many eV wide, and another zero could have counted. Its energy hasn't been tested against measurement."], "values": {"unscreened_plasma_energy_of_free_electrons_eV": 3.07, "least_unscreened_plasma_energy_over_polarisations_eV": 2.97, "polarisation_of_plasmon_and_onset": "none, as they are those of the mean ε", "lowest_plasmon_eV": 13.36, "interband_onset_eV": null, "reflectance_percent": {"450 nm": 49, "550 nm": 45, "633 nm": 48, "650 nm": 47}, "permittivity_at_633_nm": {"ε1": 4.7, "ε2": 17}, "interband_ε2": {"0.5 eV": 46, "0.75 eV": 25, "1 eV": 20, "1.25 eV": 20, "1.5 eV": 15, "2 eV": 17, "3 eV": 13, "5 eV": 7.5}, "colour_CIELAB": {"L*": 74, "a*": 3, "b*": -2, "C*": 4}, "sunlight_absorbed_by_an_opaque_piece_percent": 50, "daylight_through_a_10_nm_film_percent": 28, "width_of_hyperbolic_range_eV": 0.0, "absorption_of_a_small_sphere_in_water_um2_per_um3": {"400 to 700 nm": 15, "700 to 1350 nm": 6.6}, "mean_interband_ε2_from_800_to_2500_nm": 23}, "structure": {"cell": {"a": 4.408, "b": 7.353, "c": 14.675}, "sites": [["Y", "2a", 0, 0, 0], ["Y", "4j", 0.5, 0, 0.3698], ["Pd", "8l", 0, 0.2975, 0.3216], ["Sn", "4h", 0, 0.1972, 0.5], ["Sn", "4i", 0, 0, 0.2135]], "relaxed_in": "r²SCAN", "starting_structure": "a guess, made by putting other elements into a structure that a learned potential had relaxed, and scaling its cell"}, "ground_state": {"method": "r²SCAN", "program": "dft", "energy_above_hull_meV_per_atom": 28, "magnetic_order": "none"}, "notes_on_the_results": {"notes": ["The free electrons' plasma energy is 3.07 eV (3.2 along a, 3.0 along b and 3.0 along c). The mean ε₁ first rises through zero at 1.01 eV, but with an ε₂ of 21 that is too damped to count as a plasmon. The lowest zero that is sharp, or has little loss, is the plasmon at 13.36 eV.", "The mean ε₂ of the transitions between bands is already over 1 at 0.3 eV, the lowest energy that is looked at, so no onset is given. A clear window, in which it stays under 1 just above the plasmon, is looked for only where the plasmon lies under 5 eV.", "At 633 nm, depending on the polarisation, it reflects 49% along a, 47% along b and 46% along c, a contrast of 3 points.", "The absorption of a small sphere of it in water has no strong, clear peak between 0.5 and 5 eV, but rises to 64 μm² per μm³ by 5 eV. The sphere's plasmon needs ε₁ near −3.5 and a small ε₂.", "From 2.72 eV to 5.08 eV, ε₁ is negative for one polarisation and positive for another, and that is the widest of several such stretches. But to count as hyperbolic it has to be larger in size than ε₂ in both, and no such range is 0.05 eV wide. Within that stretch it comes nearest at 3.52 eV, where ε is 0.42 + 9.6i along a, −2.7 + 8.9i along b and 2.6 + 11i along c."]}, "run_times": {"this_property": ["r²SCAN single point with independent-particle optics (11 atoms, 240 k-points, 60-point k-mesh for the optics, 185 bands, k·p interpolation between the k-points): 2.6 min on 4 vCPUs (Intel Xeon)."]}}